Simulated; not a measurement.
{"material": "HfZn₂ on GaP(001)", "family": "metallic compounds on III–V and II–VI semiconductors", "design": {"semiconductor": "GaP", "face": "(001)", "contact": "HfZn2"}, "name": "HfZn₂ on GaP(001)", "semiconductor": "GaP", "semiconductor_face": "(001)", "contact": "HfZn2", "contact_structure": "relaxed from COD 7221109", "contact_space_group": "Fd-3m", "spin": "none, so any magnetic order is left out", "terminating_element": null, "segregated_element": null, "method": "Periodic cells of alternating semiconductor and contact, each with two interfaces and its own orientation of the contact, which takes the strain. The learned potential PET-MAD chose each cell's endings and arrangement. Our DFT code then relaxed all but the semiconductor's middle in r²SCAN (PAW, 480 eV). A barrier joins r²SCAN's Fermi level to the bulk's HSE06 band edges through the electrostatic potential in that middle, with spin–orbit coupling in the valence edge. It and the interface energy are means of the cell's two interfaces. The interface energy is against the bulk semiconductor and the strained contact, whose strain energy is the learned potential's, at the chemical potentials given, which are in the middle of any range that is left free, and against the pure element for any added atoms. That with no reservoir has each cell at the potentials that favour it least, of those that the two crystals allow. A relaxation has settled once its forces are under 0.12 eV/Å and the next step promises under 0.03 eV, or once they are under 0.35 eV/Å and two steps have gained under 0.03 eV.", "check_against_measurements": {"summary": "This method failed its comparison with measurements on such contacts. Against 47 published barriers of cleanly laid contacts on III–V crystals, nearly all pure metals and two on an antimony-covered face, it was 0.30 eV off (root mean square), and 0.19 eV too low on average. The difference between two contacts on one crystal was 0.22 eV off, which is worse than the 0.17 eV of predicting none, though the difference between two semiconductors under one metal did beat that. These compounds, the ordered alloys and interface energies are unchecked. So these values are this method's, and aren't known to be a real contact's.", "properties": {}}, "notes": ["every interface is clean and at 0 K; the search lets the outer 3 to 4 Å of each crystal mix, which for a reactive metal can take up most or all of the contact, as that may be only 11 Å thick", "the search is short and can miss the lowest arrangement, and the barriers have no image lowering or band bending", "the k-mesh is shifted to leave out the zone's centre, so states at a band's very edge aren't sampled; a negative barrier means that the Fermi level lies in the band, and its size is rough", "VASP supplied the band edges' small steps from the k-mesh to the true extrema, and the spin–orbit shift"], "caution": "Some of these results are doubtful; see the notes after them.", "electron_barrier_eV": 0.9, "hole_barrier_eV": 1.34, "hse06_band_gap_eV": 2.23, "interface_energy_J_per_m2": 0.22, "interface_energy_with_no_reservoir_J_per_m2": 0.73, "values_are": "means over the cells", "cells_without_a_result": 0, "barrier_standard_error_eV": 0.11, "barrier_standard_error_is": "from these cells' scatter", "chemical_potentials_against_the_elements_eV": {"Ga": -0.53, "P": -0.53, "Hf": -0.38, "Zn": -0.19}, "cells": [{"contact_face": "(311)", "contact_strains_percent": [5.8, -4.3], "area_angstrom2": 44.6, "formula": "Ga27Hf16P30Zn24", "electron_barrier_eV": 1.0, "hole_barrier_eV": 1.23, "interface_energy_J_per_m2": 0.26, "k_mesh": [6, 4, 1], "largest_force_eV_per_angstrom": 0.246, "relaxation_settled": true, "thickest_mixed_layer_angstrom": 0.8, "contact_atoms": 40, "contact_atoms_over_3.6_angstrom_from_the_semiconductors": 25, "structure_from_the_learned_potential": {"lattice_angstrom": [[3.854, 3.854, 0.0], [-7.707, 3.854, 0.0], [-1.172, 2.24, 40.238]], "species": ["Zn", "Zn", "Zn", "Hf", "Zn", "Hf", "Zn", "Zn", "Zn", "Hf", "Zn", "P", "Hf", "P", "P", "Hf", "Ga", "Ga", "Ga", "P", "P", "P", "Ga", "Ga", "Ga", "P", "P", "P", "Ga", "Ga", "Ga", "P", "P", "P", "Ga", "Ga", "Ga", "P", "P", "P", "Ga", "Ga", "Ga", "P", "P", "P", "Ga", "Ga", "Ga", "P", "P", "P", "Ga", "Ga", "Ga", "P", "P", "P", "Ga", "Ga", "Ga", "P", "P", "P", "Ga", "Ga", "Ga", "P", "Hf", "Hf", "P", "P", "Hf", "Zn", "Hf", "Zn", "Zn", "Zn", "Hf", "Zn", "Zn", "Zn", "Hf", "Zn", "Hf", "Zn", "Zn", "Zn", "Hf", "Zn", "Hf", "Zn", "Zn", "Zn", "Hf", "Zn", "Hf"], "cartesian_positions_angstrom": [[-3.466, 2.77, -17.894], [2.351, 2.803, -17.879], [-1.516, 4.678, -17.798], [-0.64, 1.915, -17.602], [-3.793, 5.075, -16.748], [0.8, 4.288, -15.772], [-6.101, 5.368, -15.817], [-4.047, 7.406, -15.798], [-2.401, 3.332, -15.691], [-5.131, 2.644, -15.413], [-0.598, 1.974, -14.74], [-1.118, 4.266, -13.851], [-3.721, 5.414, -13.817], [2.454, 3.902, -13.468], [-5.473, 3.697, -13.043], [-3.063, 2.149, -13.064], [-7.487, 3.946, -11.694], [-0.968, 3.759, -11.486], [-3.619, 3.96, -11.202], [0.036, 1.952, -10.293], [-0.02, 5.666, -10.259], [-3.883, 5.952, -10.16], [-1.899, 1.827, -8.885], [1.878, 1.974, -8.819], [-1.934, 5.804, -8.822], [-1.933, 3.816, -7.549], [-5.762, 3.878, -7.491], [1.92, 3.854, -7.444], [-3.834, 3.856, -6.124], [0.015, -0.0, -6.109], [-0.028, 3.855, -6.119], [-3.854, 5.781, -4.769], [0.0, 1.927, -4.769], [-3.854, 1.927, -4.769], [-1.927, 1.927, -3.406], [-1.927, 5.781, -3.406], [1.927, 1.927, -3.406], [-1.927, 3.854, -2.044], [-5.781, 3.854, -2.044], [1.927, 3.854, -2.044], [0.0, 0.0, -0.681], [0.0, 3.854, -0.681], [-3.854, 3.854, -0.681], [0.0, 1.927, 0.681], [-3.854, 1.927, 0.681], [-3.854, 5.781, 0.681], [-1.927, 5.781, 2.044], [1.927, 1.927, 2.044], [-1.927, 1.927, 2.044], [-5.781, 3.854, 3.406], [1.927, 3.854, 3.406], [-1.927, 3.854, 3.406], [0.0, 3.854, 4.769], [-3.854, 3.854, 4.769], [0.0, 0.0, 4.769], [-3.905, 1.917, 6.112], [-3.832, 5.788, 6.163], [0.034, 1.927, 6.144], [-1.958, 2.018, 7.378], [-5.743, 5.708, 7.537], [-1.915, 5.783, 7.578], [1.898, 3.949, 8.746], [-2.174, 3.8, 8.878], [-5.544, 3.833, 9.011], [-0.145, 3.586, 9.848], [-7.661, 3.864, 9.874], [-2.78, 3.302, 11.394], [0.313, 1.849, 11.453], [1.717, 4.405, 11.784], [-5.426, 3.844, 11.802], [-0.866, 5.127, 11.786], [-4.17, 6.312, 11.807], [-0.819, 3.009, 13.454], [-3.763, 2.347, 13.711], [-2.877, 5.204, 13.744], [0.158, 0.281, 13.783], [1.953, 2.138, 13.798], [1.66, 4.481, 14.73], [-5.328, 3.788, 15.464], [-0.602, 4.843, 15.824], [-4.454, 6.754, 15.863], [-2.529, 2.9, 15.861], [0.271, 2.032, 16.171], [-2.872, 5.186, 16.893], [1.674, 4.485, 17.745], [-1.3, 3.63, 18.02], [-5.145, 5.529, 18.02], [-7.08, 3.6, 18.016], [-4.287, 2.742, 18.276], [0.279, 2.035, 19.108], [-2.876, 5.19, 19.919], [-5.86, 4.286, 20.189], [-2.014, 2.394, 20.181], [-0.074, 4.324, 20.189], [2.722, 3.433, 20.491], [-4.283, 2.735, 21.31], [0.28, 2.01, 22.054]]}, "structure_relaxed_in_r2scan": {"lattice_angstrom": [[3.854, 3.854, 0.0], [-7.707, 3.854, 0.0], [-1.127, 2.407, 40.277]], "species": ["Zn", "Zn", "Zn", "Hf", "Zn", "Hf", "Zn", "Zn", "Zn", "Hf", "Zn", "P", "Hf", "P", "P", "Hf", "Ga", "Ga", "Ga", "P", "P", "P", "Ga", "Ga", "Ga", "P", "P", "P", "Ga", "Ga", "Ga", "P", "P", "P", "Ga", "Ga", "Ga", "P", "P", "P", "Ga", "Ga", "Ga", "P", "P", "P", "Ga", "Ga", "Ga", "P", "P", "P", "Ga", "Ga", "Ga", "P", "P", "P", "Ga", "Ga", "Ga", "P", "P", "P", "Ga", "Ga", "Ga", "P", "Hf", "Hf", "P", "P", "Hf", "Zn", "Hf", "Zn", "Zn", "Zn", "Hf", "Zn", "Zn", "Zn", "Hf", "Zn", "Hf", "Zn", "Zn", "Zn", "Hf", "Zn", "Hf", "Zn", "Zn", "Zn", "Hf", "Zn", "Hf"], "cartesian_positions_angstrom": [[-3.507, 2.641, -17.914], [2.289, 2.626, -17.891], [-1.56, 4.552, -17.804], [-0.724, 1.804, -17.544], [-3.852, 4.925, -16.746], [0.761, 4.139, -15.768], [-6.167, 5.198, -15.754], [-4.142, 7.256, -15.827], [-2.526, 3.18, -15.666], [-5.245, 2.422, -15.429], [-0.698, 1.831, -14.678], [-1.199, 4.114, -13.826], [-3.81, 5.247, -13.762], [2.26, 3.856, -13.358], [-5.758, 3.655, -13.295], [-3.233, 2.1, -13.067], [-7.56, 3.961, -11.734], [-0.761, 3.86, -11.407], [-3.233, 4.071, -11.255], [0.055, 1.956, -10.287], [0.02, 5.839, -10.26], [-3.841, 5.995, -10.173], [-1.886, 1.877, -8.903], [1.929, 1.976, -8.854], [-1.899, 5.876, -8.845], [-1.912, 3.866, -7.556], [-5.747, 3.915, -7.468], [1.931, 3.871, -7.468], [-3.813, 3.861, -6.137], [0.016, 0.003, -6.126], [-0.016, 3.859, -6.138], [-3.854, 5.781, -4.769], [0.0, 1.927, -4.769], [-3.854, 1.927, -4.769], [-1.927, 1.927, -3.406], [-1.927, 5.781, -3.406], [1.927, 1.927, -3.406], [-1.927, 3.854, -2.044], [-5.781, 3.854, -2.044], [1.927, 3.854, -2.044], [0.0, 0.0, -0.681], [0.0, 3.854, -0.681], [-3.854, 3.854, -0.681], [0.0, 1.927, 0.681], [-3.854, 1.927, 0.681], [-3.854, 5.781, 0.681], [-1.927, 5.781, 2.044], [1.927, 1.927, 2.044], [-1.927, 1.927, 2.044], [-5.781, 3.854, 3.406], [1.927, 3.854, 3.406], [-1.927, 3.854, 3.406], [0.0, 3.854, 4.769], [-3.854, 3.854, 4.769], [0.0, 0.0, 4.769], [-3.92, 1.916, 6.108], [-3.833, 5.782, 6.157], [0.018, 1.926, 6.132], [-1.974, 1.994, 7.382], [-5.758, 5.684, 7.526], [-1.929, 5.775, 7.599], [1.896, 3.921, 8.712], [-2.17, 3.767, 8.897], [-5.556, 3.822, 8.999], [-0.118, 3.573, 9.846], [-7.668, 3.88, 9.861], [-2.782, 3.262, 11.333], [0.351, 1.84, 11.435], [1.74, 4.402, 11.783], [-5.432, 3.874, 11.852], [-0.846, 5.143, 11.748], [-4.165, 6.343, 11.797], [-0.796, 3.003, 13.414], [-3.704, 2.364, 13.675], [-2.822, 5.236, 13.67], [0.168, 0.297, 13.785], [1.991, 2.174, 13.8], [1.688, 4.499, 14.717], [-5.287, 3.78, 15.396], [-0.567, 4.857, 15.801], [-4.426, 6.775, 15.863], [-2.485, 2.91, 15.859], [0.326, 2.041, 16.199], [-2.842, 5.2, 16.887], [1.679, 4.511, 17.776], [-1.274, 3.642, 18.022], [-5.126, 5.56, 18.036], [-7.065, 3.624, 18.018], [-4.292, 2.793, 18.277], [0.288, 2.056, 19.128], [-2.841, 5.189, 19.918], [-5.856, 4.316, 20.214], [-2.01, 2.412, 20.205], [-0.066, 4.346, 20.208], [2.761, 3.467, 20.534], [-4.28, 2.758, 21.359], [0.276, 2.076, 22.084]]}}, {"contact_face": "(111)", "contact_strains_percent": [5.8, 1.8], "area_angstrom2": 74.3, "formula": "Ga40Hf26P45Zn38", "electron_barrier_eV": 1.01, "hole_barrier_eV": 1.22, "interface_energy_J_per_m2": 0.35, "rough_electron_barriers_at_the_semiconductors_upper_and_lower_faces_from_the_field_in_its_middle_eV": [1.15, 0.88], "k_mesh": [6, 2, 1], "largest_force_eV_per_angstrom": 0.104, "relaxation_settled": true, "thickest_mixed_layer_angstrom": 2.4, "contact_atoms": 64, "contact_atoms_over_3.6_angstrom_from_the_semiconductors": 42, "structure_from_the_learned_potential": {"lattice_angstrom": [[3.854, 3.854, 0.0], [-11.561, 7.707, 0.0], [-1.408, 1.7, 37.936]], "species": ["Zn", "Zn", "Zn", "Zn", "Zn", "Zn", "Zn", "Zn", "Zn", "Hf", "Hf", "Hf", "Zn", "Zn", "Zn", "Hf", "Hf", "Hf", "P", "P", "P", "P", "P", "Hf", "Ga", "Ga", "Ga", "Ga", "Ga", "P", "P", "P", "P", "P", "Ga", "Ga", "Ga", "Ga", "Ga", "P", "P", "P", "P", "P", "Ga", "Ga", "Ga", "Ga", "Ga", "P", "P", "P", "P", "P", "Ga", "Ga", "Ga", "Ga", "Ga", "P", "P", "P", "P", "P", "Ga", "Ga", "Ga", "Ga", "Ga", "P", "P", "P", "P", "P", "Ga", "Ga", "Ga", "Ga", "Ga", "P", "P", "P", "P", "P", "Ga", "Ga", "Ga", "Ga", "Ga", "P", "P", "P", "P", "P", "Ga", "Ga", "Ga", "Ga", "Hf", "P", "P", "P", "P", "P", "Hf", "Hf", "Hf", "Zn", "Zn", "Ga", "Hf", "Hf", "Hf", "Zn", "Zn", "Zn", "Zn", "Zn", "Zn", "Zn", "Zn", "Zn", "Hf", "Hf", "Hf", "Zn", "Zn", "Zn", "Hf", "Hf", "Hf", "Zn", "Zn", "Zn", "Zn", "Zn", "Zn", "Zn", "Zn", "Zn", "Hf", "Hf", "Hf", "Zn", "Zn", "Zn", "Hf", "Hf", "Hf"], "cartesian_positions_angstrom": [[-2.598, 7.972, -14.403], [1.301, 2.162, -14.351], [0.689, 4.797, -14.335], [-5.169, 8.58, -14.38], [-7.748, 9.213, -14.348], [-1.239, 2.87, -14.289], [-9.658, 7.254, -14.315], [-4.52, 6.022, -14.33], [-3.84, 3.502, -14.292], [-7.08, 6.65, -12.912], [-1.913, 5.503, -12.806], [3.241, 4.057, -12.686], [0.336, 3.258, -12.328], [-6.283, 9.514, -12.261], [-5.11, 4.448, -12.258], [-4.13, 7.521, -11.86], [-9.206, 8.652, -11.764], [-2.679, 2.648, -11.736], [-0.708, 4.838, -10.615], [0.195, 1.605, -10.496], [-7.831, 5.988, -10.524], [-3.76, 5.401, -10.445], [-7.734, 10.016, -10.282], [1.786, 4.048, -10.052], [-5.83, 5.821, -9.152], [-5.768, 9.692, -8.954], [-2.007, 5.81, -8.844], [-1.866, 2.79, -9.156], [-9.582, 9.384, -8.717], [-5.755, 7.704, -7.655], [-5.791, 3.954, -7.634], [1.885, 3.834, -7.508], [-9.613, 7.572, -7.379], [-1.92, 4.04, -7.277], [-7.752, 11.552, -6.115], [-3.85, 7.716, -6.193], [-7.613, 7.701, -6.13], [0.048, 3.856, -6.063], [-3.945, 3.856, -6.119], [0.0, 1.927, -4.769], [-7.708, 5.781, -4.769], [-7.708, 9.634, -4.769], [0.0, 5.781, -4.769], [-3.854, 5.781, -4.769], [-5.781, 9.634, -3.406], [-1.927, 5.781, -3.406], [-5.781, 5.781, -3.406], [1.927, 1.927, -3.406], [-1.927, 1.927, -3.406], [-9.634, 7.708, -2.044], [-1.927, 7.708, -2.044], [-5.781, 7.708, -2.044], [1.927, 3.854, -2.044], [-1.927, 3.854, -2.044], [-3.854, 7.708, -0.681], [0.0, 3.854, -0.681], [-3.854, 3.854, -0.681], [-7.708, 7.708, -0.681], [3.854, 3.854, -0.681], [-7.708, 5.781, 0.681], [0.0, 5.781, 0.681], [-3.854, 5.781, 0.681], [-7.708, 9.634, 0.681], [0.0, 1.927, 0.681], [-1.927, 5.781, 2.044], [-9.634, 9.634, 2.044], [-1.927, 1.927, 2.044], [-5.781, 5.781, 2.044], [-5.781, 9.634, 2.044], [-1.927, 7.708, 3.406], [1.927, 3.854, 3.406], [-1.927, 3.854, 3.406], [-5.781, 7.708, 3.406], [-9.634, 7.708, 3.406], [0.0, 3.854, 4.769], [-7.708, 7.708, 4.769], [3.854, 3.854, 4.769], [-3.854, 3.854, 4.769], [-3.854, 7.708, 4.769], [0.04, 5.775, 6.178], [-7.735, 9.647, 6.125], [-0.018, 1.937, 6.175], [-3.832, 5.762, 6.115], [-7.727, 5.78, 6.094], [-5.788, 5.765, 7.395], [-5.797, 9.627, 7.434], [-1.914, 5.707, 7.493], [1.921, 2.004, 7.517], [-1.903, 1.937, 7.624], [-2.036, 7.708, 8.723], [-9.564, 7.705, 8.756], [-5.792, 7.672, 8.788], [-1.833, 3.878, 9.037], [1.903, 3.854, 9.05], [-3.959, 3.973, 9.988], [-7.573, 11.456, 10.137], [-7.675, 7.61, 10.152], [-3.923, 7.744, 10.165], [0.074, 3.985, 10.948], [-4.309, 5.714, 11.522], [-7.182, 9.576, 11.534], [0.457, 1.598, 11.783], [-0.525, 6.425, 11.855], [-7.882, 5.78, 11.851], [-8.729, 8.18, 12.847], [-2.996, 7.332, 12.864], [-2.049, 1.944, 12.92], [-6.003, 6.412, 13.17], [-7.909, 11.262, 13.301], [-1.276, 4.644, 13.338], [-5.728, 9.226, 13.782], [-4.008, 4.304, 13.846], [0.912, 2.926, 13.957], [-7.427, 7.295, 15.331], [-4.759, 6.804, 15.346], [-2.192, 6.09, 15.391], [-10.087, 7.88, 15.394], [-8.146, 9.814, 15.415], [-6.623, 4.853, 15.38], [0.284, 5.405, 15.446], [-1.026, 0.857, 15.471], [-1.637, 3.443, 15.554], [-5.429, 9.255, 16.904], [-4.173, 4.097, 16.967], [0.902, 2.743, 16.998], [-3.296, 7.135, 17.429], [-2.099, 1.908, 17.52], [-8.506, 8.329, 17.438], [-6.308, 6.279, 17.92], [-1.202, 4.968, 17.991], [-7.652, 11.32, 17.963], [-3.747, 5.615, 19.495], [1.354, 4.291, 19.546], [-8.908, 6.861, 19.484], [-1.819, 7.545, 19.514], [-0.575, 2.366, 19.534], [-6.981, 8.792, 19.458], [-4.387, 8.174, 19.472], [-3.121, 3.036, 19.549], [-9.567, 9.42, 19.5], [-6.322, 6.228, 21.032], [-1.179, 4.955, 21.072], [-7.647, 11.355, 21.041], [-4.165, 4.146, 21.582], [0.925, 2.769, 21.559], [-5.506, 9.191, 21.513], [-3.339, 7.107, 22.039], [-2.043, 1.955, 22.104], [-8.497, 8.358, 22.003]]}, "structure_relaxed_in_r2scan": {"lattice_angstrom": [[3.854, 3.854, 0.0], [-11.561, 7.707, 0.0], [-1.405, 1.689, 37.938]], "species": ["Zn", "Zn", "Zn", "Zn", "Zn", "Zn", "Zn", "Zn", "Zn", "Hf", "Hf", "Hf", "Zn", "Zn", "Zn", "Hf", "Hf", "Hf", "P", "P", "P", "P", "P", "Hf", "Ga", "Ga", "Ga", "Ga", "Ga", "P", "P", "P", "P", "P", "Ga", "Ga", "Ga", "Ga", "Ga", "P", "P", "P", "P", "P", "Ga", "Ga", "Ga", "Ga", "Ga", "P", "P", "P", "P", "P", "Ga", "Ga", "Ga", "Ga", "Ga", "P", "P", "P", "P", "P", "Ga", "Ga", "Ga", "Ga", "Ga", "P", "P", "P", "P", "P", "Ga", "Ga", "Ga", "Ga", "Ga", "P", "P", "P", "P", "P", "Ga", "Ga", "Ga", "Ga", "Ga", "P", "P", "P", "P", "P", "Ga", "Ga", "Ga", "Ga", "Hf", "P", "P", "P", "P", "P", "Hf", "Hf", "Hf", "Zn", "Zn", "Ga", "Hf", "Hf", "Hf", "Zn", "Zn", "Zn", "Zn", "Zn", "Zn", "Zn", "Zn", "Zn", "Hf", "Hf", "Hf", "Zn", "Zn", "Zn", "Hf", "Hf", "Hf", "Zn", "Zn", "Zn", "Zn", "Zn", "Zn", "Zn", "Zn", "Zn", "Hf", "Hf", "Hf", "Zn", "Zn", "Zn", "Hf", "Hf", "Hf"], "cartesian_positions_angstrom": [[-2.593, 7.964, -14.413], [1.299, 2.15, -14.341], [0.69, 4.803, -14.288], [-5.149, 8.591, -14.38], [-7.74, 9.193, -14.32], [-1.246, 2.874, -14.286], [-9.654, 7.264, -14.303], [-4.518, 6.024, -14.327], [-3.843, 3.499, -14.287], [-7.072, 6.624, -12.926], [-1.957, 5.484, -12.815], [3.236, 4.05, -12.652], [0.326, 3.206, -12.33], [-6.285, 9.499, -12.265], [-5.098, 4.438, -12.256], [-4.109, 7.554, -11.851], [-9.161, 8.644, -11.715], [-2.744, 2.655, -11.689], [-0.739, 4.801, -10.64], [0.174, 1.577, -10.493], [-7.869, 6.015, -10.521], [-3.805, 5.434, -10.44], [-7.679, 10.095, -10.308], [1.773, 4.026, -10.09], [-5.85, 5.848, -9.143], [-5.777, 9.689, -8.934], [-2.021, 5.815, -8.864], [-1.742, 2.698, -9.142], [-9.556, 9.37, -8.759], [-5.78, 7.708, -7.622], [-5.798, 3.956, -7.63], [1.893, 3.838, -7.523], [-9.604, 7.586, -7.371], [-1.92, 4.032, -7.309], [-7.755, 11.555, -6.126], [-3.856, 7.712, -6.198], [-7.623, 7.703, -6.119], [0.041, 3.861, -6.086], [-3.931, 3.853, -6.138], [0.0, 1.927, -4.769], [-7.708, 5.781, -4.769], [-7.708, 9.634, -4.769], [0.0, 5.781, -4.769], [-3.854, 5.781, -4.769], [-5.781, 9.634, -3.406], [-1.927, 5.781, -3.406], [-5.781, 5.781, -3.406], [1.927, 1.927, -3.406], [-1.927, 1.927, -3.406], [-9.634, 7.708, -2.044], [-1.927, 7.708, -2.044], [-5.781, 7.708, -2.044], [1.927, 3.854, -2.044], [-1.927, 3.854, -2.044], [-3.854, 7.708, -0.681], [0.0, 3.854, -0.681], [-3.854, 3.854, -0.681], [-7.708, 7.708, -0.681], [3.854, 3.854, -0.681], [-7.708, 5.781, 0.681], [0.0, 5.781, 0.681], [-3.854, 5.781, 0.681], [-7.708, 9.634, 0.681], [0.0, 1.927, 0.681], [-1.927, 5.781, 2.044], [-9.634, 9.634, 2.044], [-1.927, 1.927, 2.044], [-5.781, 5.781, 2.044], [-5.781, 9.634, 2.044], [-1.927, 7.708, 3.406], [1.927, 3.854, 3.406], [-1.927, 3.854, 3.406], [-5.781, 7.708, 3.406], [-9.634, 7.708, 3.406], [0.0, 3.854, 4.769], [-7.708, 7.708, 4.769], [3.854, 3.854, 4.769], [-3.854, 3.854, 4.769], [-3.854, 7.708, 4.769], [0.045, 5.779, 6.16], [-7.725, 9.646, 6.124], [-0.013, 1.936, 6.163], [-3.841, 5.771, 6.104], [-7.725, 5.785, 6.095], [-5.788, 5.799, 7.412], [-5.792, 9.626, 7.454], [-1.916, 5.719, 7.468], [1.924, 2.006, 7.516], [-1.9, 1.941, 7.618], [-2.034, 7.717, 8.692], [-9.565, 7.716, 8.757], [-5.776, 7.691, 8.837], [-1.841, 3.901, 8.994], [1.902, 3.863, 9.036], [-3.966, 3.974, 9.964], [-7.582, 11.453, 10.144], [-7.692, 7.595, 10.18], [-3.856, 7.746, 10.191], [0.023, 3.963, 10.92], [-4.31, 5.695, 11.521], [-7.173, 9.588, 11.55], [0.415, 1.596, 11.803], [-0.404, 6.371, 11.789], [-7.897, 5.788, 11.891], [-8.787, 8.199, 12.823], [-3.143, 7.382, 12.922], [-2.015, 1.929, 12.939], [-5.987, 6.396, 13.139], [-7.916, 11.24, 13.296], [-1.282, 4.672, 13.312], [-5.754, 9.225, 13.788], [-4.051, 4.235, 13.819], [0.923, 2.935, 13.996], [-7.441, 7.279, 15.308], [-4.784, 6.781, 15.353], [-2.22, 6.068, 15.358], [-10.087, 7.857, 15.389], [-8.165, 9.8, 15.408], [-6.614, 4.836, 15.411], [0.277, 5.412, 15.427], [-1.013, 0.86, 15.477], [-1.632, 3.456, 15.551], [-5.408, 9.245, 16.902], [-4.15, 4.115, 16.981], [0.894, 2.721, 17.018], [-3.285, 7.11, 17.43], [-2.096, 1.905, 17.516], [-8.512, 8.318, 17.435], [-6.301, 6.286, 17.935], [-1.188, 4.977, 17.99], [-7.656, 11.304, 17.953], [-3.742, 5.602, 19.513], [1.369, 4.288, 19.552], [-8.91, 6.857, 19.479], [-1.818, 7.532, 19.52], [-0.569, 2.362, 19.552], [-6.978, 8.787, 19.463], [-4.39, 8.16, 19.468], [-3.114, 3.026, 19.564], [-9.566, 9.414, 19.511], [-6.319, 6.207, 21.053], [-1.171, 4.933, 21.093], [-7.643, 11.336, 21.048], [-4.159, 4.12, 21.598], [0.95, 2.772, 21.58], [-5.505, 9.191, 21.513], [-3.333, 7.095, 22.059], [-2.011, 1.945, 22.153], [-8.494, 8.371, 22.005]]}}, {"contact_face": "(100)", "contact_strains_percent": [5.8, 5.8], "area_angstrom2": 59.4, "formula": "Ga32Hf18P36Zn32", "electron_barrier_eV": 0.68, "hole_barrier_eV": 1.55, "interface_energy_J_per_m2": 0.06, "k_mesh": [4, 4, 1], "largest_force_eV_per_angstrom": 0.048, "relaxation_settled": true, "thickest_mixed_layer_angstrom": 0.0, "contact_atoms": 50, "contact_atoms_over_3.6_angstrom_from_the_semiconductors": 34, "structure_from_the_learned_potential": {"lattice_angstrom": [[7.707, 0.0, 0.0], [0.0, 7.707, 0.0], [0.006, 3.853, 37.725]], "species": ["Zn", "Zn", "Zn", "Zn", "Hf", "Hf", "Zn", "Zn", "Zn", "Zn", "Hf", "Hf", "P", "P", "P", "P", "Ga", "Ga", "Ga", "Ga", "P", "P", "P", "P", "Ga", "Ga", "Ga", "Ga", "P", "P", "P", "P", "Ga", "Ga", "Ga", "Ga", "P", "P", "P", "P", "Ga", "Ga", "Ga", "Ga", "P", "P", "P", "P", "Ga", "Ga", "Ga", "Ga", "P", "P", "P", "P", "Ga", "Ga", "Ga", "Ga", "P", "P", "P", "P", "Ga", "Ga", "Ga", "Ga", "P", "P", "P", "P", "Ga", "Ga", "Ga", "Ga", "P", "P", "P", "P", "Hf", "Hf", "Zn", "Zn", "Zn", "Zn", "Hf", "Hf", "Zn", "Zn", "Zn", "Zn", "Hf", "Hf", "Zn", "Zn", "Zn", "Zn", "Hf", "Hf", "Zn", "Zn", "Zn", "Zn", "Hf", "Hf", "Zn", "Zn", "Zn", "Zn", "Hf", "Hf", "Zn", "Zn", "Zn", "Zn", "Hf", "Hf"], "cartesian_positions_angstrom": [[1.002, 2.912, -13.783], [4.856, 6.765, -13.782], [2.844, 4.812, -13.777], [6.697, 0.958, -13.776], [3.851, 1.937, -12.943], [7.705, 5.791, -12.943], [0.992, 0.861, -12.182], [4.845, 4.714, -12.182], [2.862, 6.871, -12.179], [6.717, 3.018, -12.179], [1.92, 3.854, -11.102], [5.774, 7.707, -11.101], [3.852, 1.923, -10.363], [-0.002, 5.776, -10.363], [3.853, 5.783, -10.26], [-0.001, 1.929, -10.26], [1.876, 5.856, -8.847], [5.73, 2.002, -8.847], [5.827, 5.704, -8.846], [1.973, 1.85, -8.846], [5.783, -0.001, -7.524], [1.928, 3.852, -7.524], [5.781, 3.852, -7.454], [1.926, -0.002, -7.454], [3.832, 3.859, -6.112], [3.877, -0.004, -6.114], [0.023, 3.85, -6.113], [-0.022, 0.006, -6.112], [3.854, 5.781, -4.769], [3.854, 1.927, -4.769], [0.0, 5.781, -4.769], [0.0, 1.927, -4.769], [5.781, 1.927, -3.406], [5.781, 5.781, -3.406], [1.927, 1.927, -3.406], [1.927, 5.781, -3.406], [5.781, 3.854, -2.044], [5.781, 0.0, -2.044], [1.927, 3.854, -2.044], [1.927, 0.0, -2.044], [0.0, 0.0, -0.681], [0.0, 3.854, -0.681], [3.854, 0.0, -0.681], [3.854, 3.854, -0.681], [0.0, 1.927, 0.681], [0.0, 5.781, 0.681], [3.854, 1.927, 0.681], [3.854, 5.781, 0.681], [1.927, 5.781, 2.044], [1.927, 1.927, 2.044], [5.781, 5.781, 2.044], [5.781, 1.927, 2.044], [1.927, 0.0, 3.406], [1.927, 3.854, 3.406], [5.781, 0.0, 3.406], [5.781, 3.854, 3.406], [3.854, 3.854, 4.769], [3.854, 0.0, 4.769], [7.708, 3.854, 4.769], [7.708, 0.0, 4.769], [3.853, 5.78, 6.139], [3.853, 1.926, 6.147], [7.706, 5.78, 6.147], [7.707, 1.926, 6.139], [5.787, 1.95, 7.486], [1.92, 1.903, 7.487], [1.933, 5.804, 7.486], [5.773, 5.757, 7.487], [5.781, 7.706, 8.823], [1.928, 3.852, 8.823], [1.926, 7.706, 8.902], [5.78, 3.852, 8.901], [3.935, 0.051, 10.218], [0.082, 3.905, 10.218], [7.628, 7.66, 10.219], [3.774, 3.806, 10.219], [3.854, 5.781, 11.626], [-0.0, 1.928, 11.626], [3.856, 1.928, 11.735], [0.002, 5.781, 11.735], [5.783, 3.852, 12.477], [1.929, 7.706, 12.477], [1.082, 2.919, 13.552], [4.936, 6.772, 13.552], [2.784, 4.794, 13.557], [6.638, 0.94, 13.557], [3.859, 1.929, 14.315], [0.005, 5.783, 14.315], [4.838, 4.781, 15.155], [0.985, 0.928, 15.155], [6.735, 2.937, 15.156], [2.881, 6.791, 15.156], [1.931, 3.855, 16.032], [5.785, 0.001, 16.032], [0.972, 6.755, 16.933], [4.826, 2.901, 16.933], [2.889, 0.962, 16.937], [6.743, 4.815, 16.937], [3.858, 5.785, 17.779], [0.004, 1.931, 17.779], [4.822, 0.973, 18.676], [0.968, 4.826, 18.676], [6.75, 6.745, 18.677], [2.896, 2.891, 18.677], [5.782, 3.858, 19.551], [1.928, 0.004, 19.551], [4.817, 6.748, 20.42], [0.963, 2.894, 20.42], [6.751, 0.969, 20.423], [2.897, 4.822, 20.423], [0.004, 5.784, 21.32], [3.858, 1.93, 21.319], [0.973, 0.965, 22.164], [4.826, 4.819, 22.164], [2.889, 6.756, 22.164], [6.743, 2.902, 22.164], [1.932, 3.856, 23.068], [5.785, 0.002, 23.069]]}, "structure_relaxed_in_r2scan": {"lattice_angstrom": [[7.707, 0.0, 0.0], [0.0, 7.707, 0.0], [0.004, 3.854, 37.722]], "species": ["Zn", "Zn", "Zn", "Zn", "Hf", "Hf", "Zn", "Zn", "Zn", "Zn", "Hf", "Hf", "P", "P", "P", "P", "Ga", "Ga", "Ga", "Ga", "P", "P", "P", "P", "Ga", "Ga", "Ga", "Ga", "P", "P", "P", "P", "Ga", "Ga", "Ga", "Ga", "P", "P", "P", "P", "Ga", "Ga", "Ga", "Ga", "P", "P", "P", "P", "Ga", "Ga", "Ga", "Ga", "P", "P", "P", "P", "Ga", "Ga", "Ga", "Ga", "P", "P", "P", "P", "Ga", "Ga", "Ga", "Ga", "P", "P", "P", "P", "Ga", "Ga", "Ga", "Ga", "P", "P", "P", "P", "Hf", "Hf", "Zn", "Zn", "Zn", "Zn", "Hf", "Hf", "Zn", "Zn", "Zn", "Zn", "Hf", "Hf", "Zn", "Zn", "Zn", "Zn", "Hf", "Hf", "Zn", "Zn", "Zn", "Zn", "Hf", "Hf", "Zn", "Zn", "Zn", "Zn", "Hf", "Hf", "Zn", "Zn", "Zn", "Zn", "Hf", "Hf"], "cartesian_positions_angstrom": [[0.991, 2.922, -13.79], [4.844, 6.776, -13.79], [2.86, 4.794, -13.789], [6.714, 0.94, -13.789], [3.853, 1.931, -12.956], [7.707, 5.785, -12.956], [1.008, 0.868, -12.192], [4.861, 4.721, -12.192], [2.845, 6.848, -12.192], [6.699, 2.995, -12.192], [1.927, 3.857, -11.13], [5.78, 7.711, -11.13], [3.852, 1.929, -10.403], [-0.002, 5.783, -10.403], [3.853, 5.784, -10.281], [-0.001, 1.93, -10.281], [1.868, 5.839, -8.866], [5.721, 1.986, -8.866], [5.838, 5.723, -8.866], [1.984, 1.869, -8.866], [5.78, 0.0, -7.524], [1.926, 3.854, -7.524], [5.78, 3.854, -7.47], [1.926, 0.0, -7.47], [3.832, 3.858, -6.135], [3.875, -0.005, -6.135], [0.021, 3.849, -6.135], [-0.022, 0.005, -6.135], [3.854, 5.781, -4.769], [3.854, 1.927, -4.769], [0.0, 5.781, -4.769], [0.0, 1.927, -4.769], [5.781, 1.927, -3.406], [5.781, 5.781, -3.406], [1.927, 1.927, -3.406], [1.927, 5.781, -3.406], [5.781, 3.854, -2.044], [5.781, 0.0, -2.044], [1.927, 3.854, -2.044], [1.927, 0.0, -2.044], [0.0, 0.0, -0.681], [0.0, 3.854, -0.681], [3.854, 0.0, -0.681], [3.854, 3.854, -0.681], [0.0, 1.927, 0.681], [0.0, 5.781, 0.681], [3.854, 1.927, 0.681], [3.854, 5.781, 0.681], [1.927, 5.781, 2.044], [1.927, 1.927, 2.044], [5.781, 5.781, 2.044], [5.781, 1.927, 2.044], [1.927, 0.0, 3.406], [1.927, 3.854, 3.406], [5.781, 0.0, 3.406], [5.781, 3.854, 3.406], [3.854, 3.854, 4.769], [3.854, 0.0, 4.769], [7.708, 3.854, 4.769], [7.708, 0.0, 4.769], [3.854, 5.781, 6.131], [3.854, 1.927, 6.137], [7.708, 5.781, 6.137], [7.708, 1.927, 6.131], [5.787, 1.949, 7.501], [1.921, 1.906, 7.501], [1.933, 5.802, 7.501], [5.775, 5.76, 7.501], [5.781, 7.708, 8.838], [1.928, 3.854, 8.838], [1.928, 7.708, 8.891], [5.782, 3.854, 8.891], [3.912, 0.06, 10.235], [0.059, 3.914, 10.235], [7.651, 7.65, 10.234], [3.797, 3.796, 10.234], [3.857, 5.782, 11.65], [0.003, 1.928, 11.65], [3.856, 1.929, 11.774], [0.002, 5.782, 11.774], [5.784, 3.855, 12.502], [1.93, 7.709, 12.502], [1.066, 2.938, 13.563], [4.92, 6.791, 13.563], [2.795, 4.775, 13.564], [6.648, 0.921, 13.564], [3.858, 1.93, 14.327], [0.004, 5.783, 14.327], [4.849, 4.792, 15.161], [0.995, 0.938, 15.161], [6.72, 2.922, 15.161], [2.866, 6.776, 15.161], [1.93, 3.856, 16.039], [5.784, 0.002, 16.04], [0.973, 6.769, 16.941], [4.827, 2.915, 16.941], [2.887, 0.946, 16.942], [6.74, 4.8, 16.942], [3.857, 5.784, 17.786], [0.003, 1.93, 17.786], [4.825, 0.968, 18.667], [0.971, 4.822, 18.667], [6.744, 6.747, 18.668], [2.891, 2.893, 18.668], [5.783, 3.858, 19.547], [1.93, 0.004, 19.547], [4.82, 6.752, 20.426], [0.966, 2.898, 20.426], [6.748, 0.964, 20.427], [2.894, 4.817, 20.427], [0.004, 5.784, 21.307], [3.858, 1.93, 21.307], [0.987, 0.961, 22.152], [4.841, 4.815, 22.152], [2.873, 6.756, 22.152], [6.727, 2.902, 22.152], [1.931, 3.857, 23.055], [5.784, 0.003, 23.055]]}}], "notes_on_the_results": {"notes": ["in cells 1, 2 and 3 the two interfaces together are rich in the semiconductor's anions, as the search could choose among a face's endings and add atoms; a real contact with fewer to draw on could have another barrier", "in 1 of its 3 cells the two crystals have mixed, so the interface isn't abrupt: the barrier there is that of the mixed layer found, and not of the contact's own crystal and face, and the interface energy includes the heat of that reaction, as far as this thin cell and short search let it go", "the search could add or remove atoms at the chemical potentials given, as if from a reservoir, and the interface energy includes what that gained; had the two crystals been their only source, with pure elements left over, the same cells would give 0.73 J/m², or less if those elements reacted in turn"]}, "run_times": ["structure search with the learned potential PET-MAD, 3 runs (97 to 149 atoms): 320 to 514 s each on 16 vCPUs (Intel Xeon).", "r²SCAN relaxation in our DFT code, 3 runs (97 to 149 atoms): 219 to 378 s each on 16 vCPUs (AMD EPYC, Intel Xeon).", "r²SCAN single point in our DFT code (97 atoms): 519 s on 16 vCPUs (AMD EPYC).", "r²SCAN single point in our DFT code, 2 runs (118 to 149 atoms): 284 to 376 s each on 16 vCPUs (AMD EPYC)."]}